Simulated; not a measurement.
{"formula": "RbPaBi2", "space_group": "R-3m", "property": "band gap", "method": {"name": "HSE06, without phonons or spin–orbit coupling, but for the values that name the coupling", "program": "dft", "known_error": "In our three tests on gaps that end in an empty f level, HSE06 without spin–orbit coupling lay 0 to 1.1 eV above the measured optical gap."}, "notes": ["HSE06's band edges were sought on its k-mesh, at points where the ground state's bands lie at or near their edges, and where its own levels pointed to a narrower gap. So a place that symmetry doesn't fix is usually taken from those bands, and is only rough.", "The change that spin–orbit coupling makes to the gap is from HSE06 made self-consistent with it.", "Coordinates of k are in the reciprocal axes of the conventional cell.", "The remaining notes are on the crystal's structure and ground state.", "Few compounds of Pa have been made, so a missing competing phase is likelier than usual.", "The ground state's two gaps alone don't show whether spin–orbit coupling has inverted the bands."], "structure": {"cell": {"a": 4.614, "c": 25.447}, "sites": [["Rb", "3a", 0, 0, 0], ["Pa", "3b", 0, 0, 0.5], ["Bi", "6c", 0, 0, 0.2309]], "relaxed_in": "r²SCAN+rVV10", "starting_structure": "a calculated one from the Alexandria database"}, "values": {"band_gap_eV": 1.23, "gap_type": "indirect", "valence_top_at": "Γ", "conduction_bottom_at": "zone-boundary point k = (0.5, 0, 0.5)", "least_direct_gap_eV": 1.54, "least_direct_gap_at": "near k = (0.33, 0, 1.33)", "band_gap_with_spin_orbit_eV": 0.63, "least_direct_gap_with_spin_orbit_eV": 1.16}, "ground_state": {"method": "r²SCAN+rVV10", "program": "dft", "energy_above_hull_meV_per_atom": 3, "band_gap_eV": 0.87, "band_gap_with_spin_orbit_eV": 0.61, "magnetic_order": "none"}, "run_times": {"this_property": ["HSE06 single point with band energies, 2 runs (4 atoms, 108 k-points): 32 s (bands at 1 k-point) and 42 s (bands at 6 k-points) on 16 vCPUs (Intel Xeon).", "HSE06+SOC single point with band energies (4 atoms, 108 k-points, bands at 2 k-points): 2.7 min on 16 vCPUs (Intel Xeon).", "Together these used 63 vCPU-minutes."]}}